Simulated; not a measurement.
{"formula": "Ca4PNSe", "space_group": "Cmcm", "property": "refractive index and optical absorption", "method": {"name": "r²SCAN by independent particles, moved to HSE06's gap, without excitons, local fields, phonons or spin–orbit coupling", "program": "dft", "known_error": "In our tests on 54 crystals with direct gaps over 1.2 eV, it missed the refractive index measured below the gap by 3% on average, while Abbe numbers were about a quarter too high, and absorption near the edge was often only half the measured."}, "notes": ["The onsets share the error of HSE06's gap. In our tests on 150 semiconductors to which it gave 1 to 4 eV, HSE06 missed the measured gap by 0.3 eV on average, and was up to about 1 eV too narrow in ionic ones.", "Coordinates of k are in the reciprocal axes of the conventional cell.", "The remaining notes are on the crystal's structure and ground state.", "The gap in r²SCAN is typically 20 to 30% too narrow, by our tests."], "caution": "Some of these results are doubtful; see the notes after them.", "values": {"refractive_index_at_long_wavelengths": 2.45, "electronic_permittivity": 6.02, "refractive_index_at_589_nm": 2.73, "refractive_index_at_589_nm_by_polarisation": {"along a": 2.78, "along b": 2.63, "along c": 2.77}, "birefringence_at_long_wavelengths": 0.054, "birefringence_at_589_nm": 0.154, "abbe_number": null, "onset_of_direct_absorption_at_1_per_μm_eV": 2.05, "onset_above_band_gap_eV": 0.36, "onset_of_direct_absorption_at_10_per_μm_eV": 3.04, "direct_absorption_at_589_nm_per_μm": 1.2, "efficiency_of_an_ideal_solar_cell_0.5_μm_thick_by_direct_absorption_percent": 16.0}, "structure": {"cell": {"a": 6.533, "b": 14.912, "c": 6.539}, "sites": [["Ca", "4c", 0, 0.0811, 0.25], ["Ca", "4c", 0, 0.4107, 0.25], ["Ca", "8d", 0.25, 0.25, 0], ["P", "4c", 0, 0.8876, 0.25], ["N", "4c", 0, 0.2516, 0.25], ["Se", "4c", 0, 0.6082, 0.25]], "relaxed_in": "r²SCAN", "starting_structure": "a calculated one from the Alexandria database"}, "ground_state": {"method": "r²SCAN", "program": "dft", "energy_above_hull_meV_per_atom": 35, "magnetic_order": "none"}, "notes_on_the_results": {"notes": ["Every transition is moved up by 0.57 eV, which makes the least direct gap 1.97 eV, as in HSE06. The band gap in HSE06 is 1.69 eV, and without phonons nothing is absorbed between the two.", "The transition across r²SCAN's least direct gap, at the zone-boundary point k = (0, 1, 0), is weak: its Kane energy 2|p|²/m is 0.26 eV, as a mean over polarisations (0.00 along a, 0.00 along b and 0.78 along c). The first transition at that point whose mean Kane energy is 1 eV or more lies 0.90 eV higher.", "Some polarisation reaches 1 per μm at 2.00 eV, and at 2.58 eV all of them do, a spread of 0.57 eV. By axis, it is first reached at 2.03 eV along a, 2.58 eV along b and 2.00 eV along c.", "Up to 9 eV, the mean ε₂, smoothed, has peaks of 8.6 at 4.4 eV and 7.9 at 5.3 eV.", "Light of 589 nm lies above the direct gap, so the index there is the real part of a complex one, which we haven't tested and which can change fast with the wavelength. The mean index rises by 0.2194 from 656 to 486 nm, for an Abbe number of 7.9, which doesn't count, since the crystal absorbs at or near those wavelengths.", "Sunlight (AM1.5G) offers 22.7 mA/cm² above the band gap of 1.69 eV, of which a film 500 nm thick on a mirror, with no reflection at its front, absorbs 12.6 by direct transitions. With only the radiative loss of a perfect absorber with that gap, a film's efficiency would be 16.0%."]}, "run_times": {"this_property": ["HSE06 single point (14 atoms, 48 k-points): 25 s on 16 vCPUs (AMD EPYC).", "r²SCAN single point with independent-particle optics, 2 runs (14 atoms, 75 k-points): 25 s (1 k-point for the optics, 61 empty bands) and 11 min (100 empty bands) on 4 vCPUs (AMD EPYC).", "Together these used 51 vCPU-minutes."]}}